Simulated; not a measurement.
{"formula": "MnAlB", "space_group": "C2/m", "property": "magnetic ground state among collinear orders", "method": {"name": "r²SCAN", "program": "dft", "known_error": "On metals of V to Ni other than oxides and halides in our tests, it told rightly whether a magnet has a net moment or is an antiferromagnet in 82 of 96, made strong magnets' net moments 14% too large on average, and gave moments to 13 of 22 that have no magnetic order. Its competing phases and elements may have used any of our builds. Put on one zero, their energies agreed within 0.13 meV per atom in nine of ten, but about one magnetic run in fifty ended in another state."}, "notes": ["The moments are spins alone, and a site's is that within a sphere whose radius is about 0.4 of its atom's shortest bond.", "Plain r²SCAN's moments in the antiferromagnetic metals that we tested were about right where the measured ones are large, but 1 to 2 μB too high where those are about 2 μB or less. Plain r²SCAN also gives moments, small or large, to many metals that have no magnetic order."], "caution": "Some of these results are doubtful; see the notes after them.", "values": {"magnetic_order": "antiferromagnetic", "kind_of_order_is_decided_in_this_method": true, "net_moment_μB_per_formula_unit": 0.0, "site_moments_μB": {"Mn": [0.84, -0.84]}, "list_of_orders": [{"order": "the ground state's order (spins opposed in 1/3 of the Mn–Mn pairs at 2.71 Å and all at 5.60 Å)", "energy_meV_per_magnetic_atom": -6.7}, {"order": "spins opposed in 2/3 of the Mn–Mn pairs at 2.71 Å and none at 5.60 Å", "energy_meV_per_magnetic_atom": -5.8}, {"order": "spins opposed in 1/3 of the Mn–Mn pairs at 2.71 Å and 2/3 at 5.60 Å (0.5 μB on Mn)", "energy_meV_per_magnetic_atom": -2.3}, {"order": "spins opposed in all of the Mn–Mn pairs at 2.71 Å and 1/3 at 5.60 Å (0.4 μB on Mn)", "energy_meV_per_magnetic_atom": -2.3}, {"order": "no moments", "energy_meV_per_magnetic_atom": 0}]}, "structure": {"cell": {"a": 7.552, "b": 2.95, "c": 5.612, "beta": 91.37}, "sites": [["Mn", "4i", 0.1464, 0, 0.1452], ["Al", "4i", 0.1428, 0, 0.6252], ["B", "4i", 0.4237, 0, 0.107]], "relaxed_in": "r²SCAN", "starting_structure": "a calculated one from the Alexandria database"}, "ground_state": {"method": "r²SCAN", "program": "dft", "energy_above_hull_meV_per_atom": 143}, "notes_on_the_results": {"notes": ["By their coarse meshes of k-points, the list's energies can be several meV off.", "Spins are opposed in 1/3 of the Mn–Mn pairs at 2.72 Å and in all at 2.95 Å. The spins form alternating (1 1 −1) layers, 2.5 Å apart. DFT often gives a metal weak moments that the real one lacks, so this one's may not be real.", "This is the lowest state found from 19 collinear starts. The list's distances and energies, per Mn, are from rougher runs with fewer k-points, on the structure relaxed from parallel spins. With the two compared states relaxed and with the full k-points, this state lies 73 meV per Mn below parallel spins. The list leaves out further states, from −1.0 up.", "In its magnetic order, a distortion strains the crystal by up to 0.2%, which is averaged out in the structure that is given."]}}